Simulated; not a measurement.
{"material": "amorphous C₉₂H₈ at 2.359 g/cm³", "nominal_atomic_percent": {"C": 92.0, "H": 8.0}, "how_its_cells_were_made": "Learned potentials (NEPs) cooled 6 melts of about 105 atoms (starting temperature 4000 K) at 140 to 560 K/ps, at the stated density. Of several coolings of each, the amorphous one of lowest energy was annealed by the learned potential PET-MAD. The amorphous ones were 4 from NEP89. VASP, in r²SCAN+rVV10 without spin, then relaxed each glass's atoms at 0 K. Springs hindered gas molecules from forming while it was hot. The density is an input. So fast a quench leaves far more dangling bonds than a real film has, and the composition may really crystallise or unmix.", "cell": "Number 2 of 4. One cell's values scatter about the glass's.", "atoms_in_the_cell": {"C": 95, "H": 8}, "structure": {"method": "A learned potential's quench, last relaxed in r²SCAN+rVV10 by our DFT code.", "cubic_cell_side_angstrom": 9.317, "positions_angstrom": {"C": [[8.91, 6.56, 6.53], [8.82, 1.56, 7.59], [1.66, 3.57, 8.8], [4.63, 5.67, 4.48], [9.26, 4.17, 6.99], [2.19, 4.15, 0.67], [2.08, 4.67, 5.64], [1.79, 0.05, 8.2], [1.23, 3.85, 6.24], [2.48, 1.14, 0.99], [9.12, 7.29, 4.34], [4.87, 8.44, 6.16], [5.78, 7.85, 3.92], [3.38, 8.37, 6.1], [3.13, 2.08, 1.81], [4.4, 7.16, 2.42], [8.82, 4.28, 2.63], [3.56, 1.91, 3.28], [1.83, 7.12, 7.59], [6.95, 5.02, 6.6], [8.88, 6.84, 2.93], [0.54, 4.27, 8.36], [8.43, 0.88, 2.9], [5.75, 1.23, 1.68], [5.15, 9.32, 1.78], [1.5, 0.82, 3.76], [6.06, 1.8, 2.97], [0.64, 8.77, 1.84], [8.38, 7.49, 5.52], [7.64, 2.03, 4.83], [8.09, 5.57, 2.79], [7.86, 7.07, 9.27], [2.89, 1.61, 5.78], [1.71, 8.99, 2.87], [3.22, 7.04, 3.31], [7.01, 5.43, 1.67], [2.64, 1.56, 4.26], [2.02, 2.4, 8.12], [6.5, 3.64, 6.51], [5.15, 4.69, 7.95], [8.72, 0.24, 1.69], [2.16, 1.25, 8.87], [5.5, 6.38, 3.52], [2.52, 7.78, 0.72], [7.05, 4.03, 1.15], [4.3, 1.99, 6.17], [1.54, 6.69, 1.28], [7.7, 8.43, 8.77], [5.35, 6.91, 7.97], [0.16, 1.04, 3.98], [4.75, 8.71, 0.61], [1.22, 0.15, 6.75], [5.7, 1.96, 0.52], [5.45, 3.47, 7.41], [8.98, 6.42, 8.79], [7.31, 1.58, 3.49], [5.86, 5.75, 7.32], [8.1, 0.19, 0.24], [5.89, 3.39, 0.8], [5.12, 8.39, 2.85], [1.43, 5.31, 0.9], [0.45, 7.31, 1.88], [8.3, 3.5, 1.63], [2.58, 0.16, 6.12], [5.21, 2.27, 5.14], [4.62, 6.48, 9.16], [2.2, 6.13, 5.27], [2.11, 8.11, 8.63], [3.38, 6.13, 4.36], [5.93, 8.25, 5.31], [6.97, 8.42, 7.42], [4.93, 2.11, 3.77], [2.59, 7.13, 6.43], [8.37, 1.29, 8.68], [0.32, 5.25, 9.29], [0.43, 1.47, 6.47], [8.97, 1.62, 5.14], [8.32, 5.3, 6.6], [5.13, 1.38, 8.64], [5.44, 8.37, 7.57], [3.38, 3.47, 1.22], [4.08, 7.4, 0.86], [4.84, 2.17, 7.51], [4.96, 9.27, 8.68], [6.98, 6.67, 0.94], [4.56, 5.1, 9.15], [6.58, 2.64, 5.51], [2.08, 7.76, 3.57], [0.47, 6.76, 7.63], [1.69, 2.43, 6.62], [1.25, 7.04, 4.47], [6.58, 5.44, 3.08], [4.55, 4.02, 0.81], [2.11, 9.08, 1.46], [7.18, 8.09, 6.04]], "H": [[6.36, 4.44, 3.43], [0.59, 8.63, 6.52], [8.73, 2.57, 1.33], [3.01, 4.17, 5.38], [0.4, 4.04, 3.19], [6.49, 7.49, 1.43], [8.61, 3.3, 6.97], [5.0, 5.0, 5.23]]}}, "density": {"method": "It's an input.", "g_per_cm3": 2.36}, "pressure": {"method": "The static pressure at that density, in r²SCAN+rVV10 by our DFT code.", "known_error": "It was within 1.5 GPa of VASP's in 19 films. It depends on the quench, and isn't a prediction of a deposited film's stress.", "gpa": 3.0}, "thermal_conductivity": {"method": "Calculated by the harmonic theory of Allen and Feldman, in r²SCAN+rVV10 without spin, by our plane-wave PAW DFT code. That relaxed the cell's atoms again at its volume, to 0.003 eV/Å, and found its force constants by perturbation theory, at 500 eV and the k-point (¼, ¼, ¼). They were interpolated to 4×4×4 wavevectors. The long-ranged forces of the Born charges are left out in this cell, where the filled and empty levels at that k-point, which may be a defect's, lie within 0.5 eV, and the levels there are smeared by 0.05 eV. A mode's diffusivity sums its couplings to the others by the heat flux, and we gave that sum's delta function a Gaussian's standard deviation of 2.7 meV, which is four spacings of the lower half of the modes. The modes have Bose–Einstein statistics, and the structure is frozen at every temperature. Anharmonicity, the long free paths of sound waves, any electrons' heat and a film's interfaces are left out.", "known_error": "It failed its check, and can read far too low. For 17 films of silicon nitride, silicon and carbon at room temperature, it gave a median 0.7 of the measured value, and 0.4 to 1.0 for eight in ten. It told them apart no better than one constant does. Hydrogenated silicon came out at a third of the measured value, and a bulk diamond-like carbon at under a tenth. Three carbon films read 0.8 to 1.5 at room temperature, and 0.4 to 0.9 at 100 K.", "cautions": ["Some of these results are doubtful; see the notes after them."], "at_300_k_w_per_m_k": 1.6, "along_x_y_and_z_at_300_k_w_per_m_k": [1.58, 1.48, 1.73], "by_temperature_w_per_m_k": {"100 K": 0.404, "150 K": 0.728, "200 K": 1.05, "250 K": 1.34, "300 K": 1.6, "400 K": 1.98, "500 K": 2.23, "600 K": 2.41}, "notes_on_the_results": {"cautions": ["In this cell, halving or doubling the Gaussian changes the value at 100 K by 22%."]}}, "notes_on_the_results": {"remarks": ["2 of the 6 melts ended with crystallites or stacked layers, and are left out."]}, "run_times": ["r²SCAN+rVV10 relaxation, perturbation theory and Allen–Feldman sums in our DFT code (103 atoms): 281 s on 16 vCPUs (AMD EPYC)."]}